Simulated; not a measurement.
{"formula": "CaSb10O10S6", "space_group": "C2/c", "property": "electric field gradients and quadrupole couplings", "method": {"name": "r²SCAN", "program": "dft", "known_error": "In our tests on 74 crystals, 83 quadrupole couplings of various elements lay typically 10% from the measured ones, and within 25% four times in five, though small ones can be far off."}, "notes": ["The gradients are for atoms at rest. Vzz is the tensor's principal value of largest size. A coupling is the size of eQVzz/h, for the isotope's tabulated quadrupole moment Q (Stone, IAEA, INDC(NDS)-0833, 2021). A site's number counts its element's sites in the structure's order.", "Spin–orbit coupling is left out, which can move the gradients at and beside Sb. In our tests it moved some heavy elements' by next to nothing, and Bi's in Bi₂Se₃ by over half.", "The remaining notes are on the crystal's structure and ground state.", "A crystal with this formula and space group has been made, but this one began from another, predicted structure, and needn't have the same arrangement of atoms.", "The gap in r²SCAN is typically 20 to 30% too narrow, by our tests."], "caution": "Some of these results are doubtful; see the notes after them.", "values": {"sites": {"Ca": {"Vzz_1e21_V_per_m2": 1.9, "asymmetry": 0.57, "isotope": "43Ca", "quadrupole_coupling_size_MHz": 1.88, "highest_NQR_line_MHz": 0.388}, "Sb1": {"Vzz_1e21_V_per_m2": -40.0, "asymmetry": 0.43, "Vzz_axis": "at 57° to its shortest bond (to O)", "isotope": "121Sb", "quadrupole_coupling_size_MHz": 525, "highest_NQR_line_MHz": 153}, "Sb2": {"Vzz_1e21_V_per_m2": -40.0, "asymmetry": 0.08, "Vzz_axis": "at 42° to its shortest bond (to O)", "isotope": "121Sb", "quadrupole_coupling_size_MHz": 525, "highest_NQR_line_MHz": 157}, "Sb3": {"Vzz_1e21_V_per_m2": -36.5, "asymmetry": 0.24, "Vzz_axis": "at 40° to its shortest bond (to O)", "isotope": "121Sb", "quadrupole_coupling_size_MHz": 479, "highest_NQR_line_MHz": 142}, "Sb4": {"Vzz_1e21_V_per_m2": -30.6, "asymmetry": 0.52, "Vzz_axis": "at 70° to its shortest bond (to O)", "isotope": "121Sb", "quadrupole_coupling_size_MHz": 402, "highest_NQR_line_MHz": 115}, "Sb5": {"Vzz_1e21_V_per_m2": -23.9, "asymmetry": 0.45, "Vzz_axis": "at 45° to its shortest bond (to S)", "isotope": "121Sb", "quadrupole_coupling_size_MHz": 313, "highest_NQR_line_MHz": 90.7}, "O1": {"Vzz_1e21_V_per_m2": 7.02, "asymmetry": 0.73, "isotope": "17O", "quadrupole_coupling_size_MHz": 4.34, "highest_NQR_line_MHz": 1.2}, "O2": {"Vzz_1e21_V_per_m2": -7.68, "asymmetry": 0.92, "isotope": "17O", "quadrupole_coupling_size_MHz": 4.75, "highest_NQR_line_MHz": 1.27}, "O3": {"Vzz_1e21_V_per_m2": 8.81, "asymmetry": 0.72, "isotope": "17O", "quadrupole_coupling_size_MHz": 5.46, "highest_NQR_line_MHz": 1.51}, "O4": {"Vzz_1e21_V_per_m2": 9.26, "asymmetry": 0.66, "isotope": "17O", "quadrupole_coupling_size_MHz": 5.73, "highest_NQR_line_MHz": 1.6}, "O5": {"Vzz_1e21_V_per_m2": -8.36, "asymmetry": 0.98, "isotope": "17O", "quadrupole_coupling_size_MHz": 5.18, "highest_NQR_line_MHz": 1.37}, "S1": {"Vzz_1e21_V_per_m2": -11.5, "asymmetry": 0.7, "isotope": "33S", "quadrupole_coupling_size_MHz": 19.3, "highest_NQR_line_MHz": 10.4}, "S2": {"Vzz_1e21_V_per_m2": -12.6, "asymmetry": 0.84, "isotope": "33S", "quadrupole_coupling_size_MHz": 21.1, "highest_NQR_line_MHz": 11.7}, "S3": {"Vzz_1e21_V_per_m2": 9.51, "asymmetry": 0.3, "isotope": "33S", "quadrupole_coupling_size_MHz": 16.0, "highest_NQR_line_MHz": 8.1}}}, "structure": {"cell": {"a": 26.199, "b": 5.672, "c": 17.343, "beta": 119.65}, "sites": [["Ca", "4e", 0, 0.0353, 0.25], ["Sb", "8f", 0.0557, 0.0708, 0.0893], ["Sb", "8f", 0.0552, 0.487, 0.413], ["Sb", "8f", 0.0937, 0.4047, 0.7484], ["Sb", "8f", 0.1713, 0.0996, 0.4554], ["Sb", "8f", 0.2383, 0.3749, 0.1574], ["O", "8f", 0.0253, 0.3646, 0.1752], ["O", "8f", 0.0284, 0.1621, 0.4866], ["O", "8f", 0.04, 0.1562, 0.6616], ["O", "8f", 0.0612, 0.3021, 0.8236], ["O", "8f", 0.0855, 0.2217, 0.374], ["S", "8f", 0.1659, 0.0386, 0.3096], ["S", "8f", 0.1961, 0.2557, 0.6732], ["S", "8f", 0.2043, 0.4931, 0.9771]], "relaxed_in": "r²SCAN", "starting_structure": "a calculated one from the Alexandria database"}, "ground_state": {"method": "r²SCAN", "program": "dft", "energy_above_hull_meV_per_atom": 0, "magnetic_order": "none"}, "notes_on_the_results": {"notes": ["By Löwdin's projections, Sb1's p orbital along the axis of Vzz holds 0.89 electrons, and the two across it 0.53 each on average; Sb2's p orbital along the axis of Vzz holds 0.88 electrons, and the two across it 0.52 each on average; Sb3's p orbital along the axis of Vzz holds 0.83 electrons, and the two across it 0.55 each on average. These counts move charge from anions to cations, so they compare only between sites with like neighbours, and to about 0.03 electron. In our tests such counts followed large changes of a gradient, but not always those of about 10%.", "Where the asymmetry is near 1, Vzz's sign and axis say little."]}, "run_times": {"this_property": ["r²SCAN single point with electric field gradients (54 atoms, 40 k-points): 53 s on 16 vCPUs (Intel Xeon).", "r²SCAN single point (54 atoms, 40 k-points): 1.8 min on 16 vCPUs (Intel Xeon).", "Together these used 42 vCPU-minutes."]}}